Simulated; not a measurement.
{"formula": "K2GeF6", "space_group": "P-3m1", "property": "orbital make-up of the electronic states", "method": {"name": "r²SCAN, with Löwdin's projections of the states", "program": "our DFT code", "known_error": "In our tests on 61 crystals, our DFT code and VASP agreed within 0.05 eV on a centre and 1 point on a share nine times in ten, but another choice of orbitals often changes a share by 10 to 60% of itself, and typically moves a centre by 0.1 eV, or by 0.3 for an early metal's d and 0.7 for a metal's p."}, "notes": ["Our DFT code projects the states on free atoms' orbitals, made orthogonal by Löwdin's method, and our own script averages over energy, so counts and shares are approximate.", "A shell's centre is the mean energy of the middle 80% of its filled states, over all its element's atoms, and its marks are the means around their 10% and 90% points. Its count includes its share of the bonds, so a formally empty shell has one too.", "What a shell has below the lowest energy that is counted, as in the 2s bands of N, O and F, is left out, so its count can be short.", "Energies are from the valence-band top, and states are counted down to −12 eV, or −17 for K 3p and Ge 4s. A shell may have gaps between its marks, so its centre is a mean and needn't be a level. Weight in a distant band can pull a mark far out, and the centre too.", "The shares of the highest filled and the lowest empty state are means over any states that are degenerate with them. Those within 0.3 eV can differ, since a flatter band nearby can outweigh that state.", "The remaining notes are on the crystal's structure and ground state.", "The gap of a halide in r²SCAN is typically 25 to 35% too narrow, by our tests."], "caution": "Some of these results are doubtful; see the notes after them.", "structure": {"cell": {"a": 5.61, "c": 4.614}, "sites": [["K", "2d", "1/3", "2/3", 0.2991], ["Ge", "1a", 0, 0, 0], ["F", "6i", 0.1539, 0.8461, 0.7805]], "relaxed_in": "r²SCAN", "starting_structure": "a measured one from the Crystallography Open Database"}, "values": {"filled_shells": {"K 3p": {"electrons_per_atom": 6.0, "centre_eV": -9.05, "lower_mark_eV": -9.2, "upper_mark_eV": -9.0}, "Ge 4s": {"electrons_per_atom": 0.5, "centre_eV": -6.1, "lower_mark_eV": -6.2, "upper_mark_eV": -6.0}, "Ge 4p": {"electrons_per_atom": 0.7, "centre_eV": -3.38, "lower_mark_eV": -3.6, "upper_mark_eV": -2.8}, "F 2p": {"electrons_per_atom": 5.6, "centre_eV": -1.32, "lower_mark_eV": -3.7, "upper_mark_eV": -0.2}}, "shares_within_0.3_eV_of_the_valence_band_top_percent": {"F 2p": 100}, "shares_within_0.3_eV_of_the_conduction_band_bottom_percent": {"Ge 4s": 26, "F 2p": 17, "the rest": 57}, "shares_of_the_highest_filled_state_percent": {"F 2p": 100}, "shares_of_the_lowest_empty_state_percent": {"Ge 4s": 23, "F 2p": 15, "the rest": 62}}, "ground_state": {"method": "r²SCAN", "program": "our DFT code", "energy_above_hull_meV_per_atom": 0, "magnetic_order": "none"}, "notes_on_the_results": {"notes": ["The highest energy at which K 3p holds most of the states is −8.89 eV, and the next band begins 2.60 eV above that.", "The rest of the states lies in shells that aren't named, such as most elements' outer s, or in no orbital, as between the atoms. At the conduction-band bottom it is so large that the named shells are a poor description. Most metals' empty p shells aren't projected on, so their neighbours' counts and shares take in part of that weight."]}, "run_times": {"this_property": ["Our DFT code, r²SCAN single point with density of states (9 atoms, 150 k-points, 12×12×12 k-mesh for the density of states): 7 s on 16 vCPUs (AMD EPYC)."]}}